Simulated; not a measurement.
{"material": "amorphous SiO₂/largely crystalline HfO₂ with an oxide layer of 50% Dy and 50% Sn", "family": "dipole layers between amorphous silica and largely crystalline hafnia", "design": {"dopant": "Sn", "codopant": "Dy", "share": 50}, "added_cations_1e14_per_cm2": {"Dy": 3.63, "Sn": 3.63}, "method": "Learned potentials made this structure. NEP89 quenched the two films, and PET-MAD relaxed them, and then, with every mass set to 25 u, melted the middle of the stack at 5000 K, held it at 3200 K for 4.5 ps, cooled it to 1400 K in 9 ps and then to 100 K, and relaxed it. r²SCAN in our DFT code at 500 eV (PAW, Γ point, dipole correction) then relaxed it for up to 12 steps, towards 0.12 eV/Å. Atoms tagged 0 stayed where the potentials put them, and those tagged 2 moved as one body. The undoped stacks' and crystalline oxides' values were calculated beforehand in our DFT code, with the same PAW files. A threshold shift is the vacuum step of a blank, which is the same stack with a layer of HfO₂, less this stack's. The learned potential is poor for open 4f shells, so it melted Y in place of Dy, and only the DFT relaxation tells the two apart. There Dy is trivalent, with its 4f electrons held in the core, so their levels are left out of the gap.", "check_against_measurements": "This method missed its check: for six elements, differences between mean shifts were 0.32 V off, where 0.25 was allowed and predicting no change gives 0.44. That supports a large change's direction, and not its size. The other quantities are unchecked. Measured with Dy alone, in other stacks: about −0.25 V from a 1 nm cap, of which an unknown share reached the interface (Van Elshocht et al., Journal of Vacuum Science and Technology B 27, 209, 2009). No measured shift was compared for Sn.", "limits": "There is no silicon channel, gate metal or fixed charge, and the layer was put at the interface by hand. The potentials have no explicit long-range electrostatics. PET-MAD's energies favour large dipoles more than r²SCAN's do, so it probably exaggerates differences between layers. The slab's free faces can set its gap. The melt's height is fixed by an assumed volume for each oxide, which the added thickness mostly repeats.", "note": "This is one small glass. Its step scatters from glass to glass by 0.6 to 1.2 V, depending on the layer, so only the mean of many is a prediction. A state's shares are as our DFT code divides it among the atoms, and another division would give other shares.", "caution": "Some of these results are doubtful; see the notes after them.", "zero_of_the_shifts": "The blank only adds HfO₂ to HfO₂, which should shift nothing, yet its vacuum step lies 0.26 ± 0.05 V from that of the stack with no layer, for an unknown cause. So the zero of these shifts is unsure by about that much, and those from the blank were mostly more negative than the measured ones. This layer's mean shift is negative from the blank and positive from the stack with no layer, so the calculation doesn't show which way it moves a threshold.", "threshold_shift_of_all_cells_V": {"mean": -0.231, "standard_error": 0.069, "cells": 121, "mean_from_the_stack_with_no_layer": 0.03}, "r2SCAN": {"vacuum_step_hafnia_less_silica_eV": -0.691, "slab_gap_eV": 1.723, "highest_filled_state_shares": {"Si": 0.0, "O": 0.95, "Hf": 0.05, "Dy": 0.0, "Sn": 0.0}, "lowest_empty_state_shares": {"Si": 0.01, "O": 0.53, "Hf": 0.01, "Dy": 0.01, "Sn": 0.43}, "threshold_shift_V": -1.711, "largest_force_left_eV_per_angstrom": 1.369, "dopants": {"Dy": {"effective_coordination_number": 5.76, "oxygen_bond_angstrom": 2.285, "share_of_its_oxygens_on_Si": 0.48, "share_of_its_oxygens_on_Hf": 0.67}, "Sn": {"effective_coordination_number": 4.9, "oxygen_bond_angstrom": 2.03, "share_of_its_oxygens_on_Si": 0.5, "share_of_its_oxygens_on_Hf": 0.5}}, "Si_O_Si_bridges": 39, "oxygens_on_one_Si": 19, "O_O_bonds": 0}, "structure_from_the_learned_potentials": {"cell_angstrom": [10.5, 10.5, 29.0], "elements": "Si O O O O O Si Si Si O O Si O O O O Si O Si O O Si Si O O O Si O O Si O O Si Si O Si O Si O O Si Si Si O O O O O Si O O O O O O O O O Si O O O Si O Si O Si O O O Si O Hf Hf Hf O O O O O O O O O O O O Hf Hf Hf O O Hf Hf Hf O Hf Hf O Hf Hf O O O O O Hf O O O Hf Hf O Hf O O O Hf O Hf O O O O O O O O Hf O O O O O O Hf Hf Hf O Hf O O O O O O O Dy O Dy O O Sn Dy Sn O O Sn Dy O O O O O O Sn", "tags": "1110001011101001010110000001010001111000110010010101001010110110100101012222112221122111111211222121212111221111211122122111122222122121222111221111111111111111111111", "positions_angstrom": [[9.56, 6.735, 10.663], [0.451, 4.066, 14.101], [1.915, 9.232, 10.992], [1.648, 9.165, 5.484], [3.771, 7.743, 5.106], [7.476, 1.032, 5.747], [3.265, 1.589, 12.346], [8.667, 5.42, 8.16], [5.526, 4.997, 11.962], [2.557, 7.151, 16.35], [4.534, 4.27, 10.897], [5.131, 8.196, 5.893], [9.796, 0.214, 14.9], [7.151, 5.95, 8.04], [3.136, 3.356, 7.05], [6.16, 8.655, 9.73], [9.757, 3.975, 6.138], [10.454, 7.991, 10.092], [4.71, 3.02, 7.022], [3.6, 1.87, 10.761], [2.523, 3.87, 9.313], [0.182, 9.459, 6.1], [2.316, 7.725, 5.803], [6.136, 0.165, 7.77], [9.752, 8.157, 5.763], [8.655, 4.036, 7.327], [6.038, 0.501, 6.21], [4.275, 9.283, 11.835], [9.465, 2.635, 5.333], [1.845, 3.309, 14.269], [4.958, 1.707, 6.084], [1.26, 6.576, 5.383], [10.224, 6.617, 5.948], [3.436, 9.103, 10.463], [1.817, 1.952, 15.146], [3.969, 3.19, 9.854], [7.325, 2.744, 17.864], [5.891, 5.716, 7.052], [1.317, 1.88, 8.351], [0.708, 3.971, 6.855], [5.684, 10.168, 9.248], [0.972, 7.705, 16.497], [0.189, 0.71, 8.51], [9.818, 6.382, 7.519], [5.936, 6.313, 11.081], [0.458, 9.828, 7.676], [9.933, 0.17, 5.384], [9.212, 5.449, 9.691], [9.016, 1.282, 6.101], [2.335, 0.412, 12.847], [6.062, 6.858, 5.878], [10.467, 0.234, 10.026], [9.345, 1.273, 7.721], [4.539, 5.926, 7.943], [3.532, 7.622, 9.772], [2.402, 7.455, 7.413], [10.14, 9.568, 12.35], [9.585, 5.311, 5.21], [0.299, 9.374, 10.87], [10.184, 6.257, 12.035], [4.741, 8.423, 7.464], [5.972, 3.378, 15.253], [9.108, 9.916, 13.608], [5.104, 2.772, 8.566], [6.637, 7.741, 10.992], [5.697, 9.625, 5.387], [1.774, 3.389, 7.92], [8.187, 7.529, 10.816], [5.662, 4.224, 6.452], [2.626, 2.992, 12.866], [3.788, 7.325, 8.22], [4.036, 10.13, 9.357], [4.44, 4.596, 23.454], [7.94, 9.848, 23.472], [6.19, 1.931, 22.357], [7.94, 0.816, 22.08], [1.152, 6.954, 18.163], [4.494, 7.885, 18.154], [6.192, 8.554, 23.841], [4.441, 3.343, 21.869], [7.944, 8.597, 21.887], [8.613, 8.532, 14.304], [2.719, 2.013, 20.223], [6.188, 5.743, 23.887], [6.187, 0.497, 23.893], [8.356, 5.533, 14.148], [8.202, 7.986, 18.27], [10.42, 5.959, 13.983], [4.281, 9.065, 19.778], [4.757, 9.169, 16.481], [2.976, 4.109, 15.118], [4.44, 0.815, 22.072], [8.077, 3.123, 19.7], [1.137, 0.21, 15.915], [4.44, 9.85, 23.469], [0.94, 0.817, 22.073], [0.94, 4.597, 23.459], [8.092, 9.181, 19.842], [4.442, 8.595, 21.886], [0.982, 0.998, 19.583], [7.939, 4.595, 23.458], [4.375, 10.374, 18.228], [2.69, 0.5, 23.89], [0.98, 1.135, 17.674], [4.654, 2.616, 17.769], [2.796, 7.392, 20.16], [2.692, 7.186, 22.366], [9.687, 3.304, 23.832], [6.16, 10.001, 19.943], [1.158, 8.802, 15.115], [3.116, 6.347, 18.244], [0.807, 8.319, 19.658], [9.693, 8.556, 23.843], [7.317, 6.26, 18.875], [7.127, 5.783, 16.923], [10.064, 9.977, 19.85], [7.941, 6.071, 22.074], [9.689, 1.934, 22.361], [6.598, 8.496, 16.111], [9.692, 7.187, 22.367], [2.692, 5.744, 23.887], [6.172, 2.187, 20.173], [4.406, 5.509, 16.711], [9.604, 7.493, 20.338], [10.371, 6.718, 15.842], [2.691, 3.304, 23.825], [0.936, 3.344, 21.875], [9.691, 0.499, 23.894], [2.69, 1.933, 22.355], [7.94, 3.344, 21.872], [5.784, 4.749, 19.133], [9.69, 5.744, 23.887], [0.942, 6.068, 22.073], [2.948, 4.642, 19.173], [0.941, 8.594, 21.885], [6.138, 0.95, 18.331], [0.94, 9.85, 23.468], [6.191, 7.186, 22.366], [6.189, 3.302, 23.826], [4.235, 3.336, 19.701], [9.73, 2.093, 20.186], [5.795, 0.485, 16.288], [4.442, 6.069, 22.068], [2.69, 8.556, 23.839], [5.029, 5.631, 13.405], [4.49, 7.915, 14.716], [6.298, 0.597, 10.433], [4.251, 1.887, 15.547], [7.955, 0.095, 18.24], [6.812, 7.158, 14.445], [4.77, 1.305, 13.143], [1.996, 6.601, 13.711], [7.714, 3.531, 14.002], [8.565, 9.303, 16.556], [5.967, 4.185, 17.096], [6.71, 3.967, 12.29], [8.623, 4.927, 19.438], [6.057, 10.473, 12.295], [2.713, 8.878, 13.598], [2.252, 9.854, 19.754], [3.229, 10.284, 15.587], [7.838, 0.351, 13.119], [0.36, 9.058, 17.333], [6.356, 7.415, 20.256], [6.547, 8.49, 12.457], [3.564, 6.015, 14.867]]}, "structure_after_r2SCAN": {"cell_angstrom": [10.5, 10.5, 29.0], "elements": "Si O O O O O Si Si Si O O Si O O O O Si O Si O O Si Si O O O Si O O Si O O Si Si O Si O Si O O Si Si Si O O O O O Si O O O O O O O O O Si O O O Si O Si O Si O O O Si O Hf Hf Hf O O O O O O O O O O O O Hf Hf Hf O O Hf Hf Hf O Hf Hf O Hf Hf O O O O O Hf O O O Hf Hf O Hf O O O Hf O Hf O O O O O O O O Hf O O O O O O Hf Hf Hf O Hf O O O O O O O Dy O Dy O O Sn Dy Sn O O Sn Dy O O O O O O Sn", "tags": "1110001011101001010110000001010001111000110010010101001010110110100101012222112221122111111211222121212111221111211122122111122222122121222111221111111111111111111111", "positions_angstrom": [[9.558, 6.762, 10.653], [0.631, 4.254, 14.088], [1.882, 9.219, 10.956], [1.648, 9.165, 5.484], [3.771, 7.743, 5.106], [7.476, 1.032, 5.747], [3.246, 1.675, 12.276], [8.667, 5.42, 8.16], [5.581, 5.149, 11.688], [2.652, 7.466, 16.207], [4.555, 4.311, 10.804], [5.131, 8.196, 5.893], [9.889, 0.549, 14.73], [7.151, 5.95, 8.04], [3.136, 3.356, 7.05], [6.329, 8.794, 9.726], [9.757, 3.975, 6.138], [10.255, 8.114, 10.034], [4.71, 3.02, 7.022], [3.604, 1.896, 10.698], [2.512, 3.903, 9.301], [0.182, 9.459, 6.1], [2.316, 7.725, 5.803], [6.136, 0.165, 7.77], [9.752, 8.157, 5.763], [8.655, 4.036, 7.327], [6.038, 0.501, 6.21], [4.284, 9.385, 11.772], [9.465, 2.635, 5.333], [2.021, 3.482, 14.157], [4.958, 1.707, 6.084], [1.26, 6.576, 5.383], [10.224, 6.617, 5.948], [3.416, 9.147, 10.426], [2.025, 2.165, 15.076], [3.955, 3.202, 9.789], [7.422, 3.052, 17.702], [5.891, 5.716, 7.052], [1.317, 1.88, 8.351], [0.708, 3.971, 6.855], [5.692, 10.248, 9.248], [1.014, 7.965, 16.351], [0.189, 0.71, 8.51], [9.818, 6.382, 7.519], [5.714, 6.566, 10.963], [0.458, 9.828, 7.676], [9.933, 0.17, 5.384], [9.21, 5.479, 9.691], [9.016, 1.282, 6.101], [2.284, 0.53, 12.785], [6.062, 6.858, 5.878], [10.463, 0.302, 10.033], [9.345, 1.273, 7.721], [4.539, 5.926, 7.943], [3.538, 7.66, 9.766], [2.402, 7.455, 7.413], [10.106, 9.664, 12.3], [9.585, 5.311, 5.21], [0.268, 9.43, 10.841], [10.4, 6.322, 11.926], [4.741, 8.423, 7.464], [6.166, 3.434, 15.192], [9.14, 10.184, 13.525], [5.104, 2.772, 8.566], [6.649, 7.88, 11.02], [5.697, 9.625, 5.387], [1.774, 3.389, 7.92], [8.127, 7.324, 11.096], [5.662, 4.224, 6.452], [2.612, 3.116, 12.69], [3.788, 7.325, 8.22], [4.046, 10.149, 9.317], [4.541, 4.95, 23.272], [8.041, 10.203, 23.29], [6.291, 2.286, 22.175], [8.041, 1.171, 21.898], [1.203, 7.276, 18.005], [4.574, 8.21, 18.063], [6.293, 8.908, 23.659], [4.542, 3.697, 21.687], [8.045, 8.952, 21.705], [8.652, 8.859, 14.321], [2.822, 2.367, 20.01], [6.289, 6.098, 23.704], [6.288, 0.852, 23.711], [8.498, 5.734, 14.001], [8.369, 8.353, 18.044], [10.694, 6.132, 13.87], [4.251, 9.476, 19.642], [4.851, 9.438, 16.424], [3.263, 4.272, 14.857], [4.541, 1.17, 21.89], [8.178, 3.519, 19.543], [1.208, 0.421, 15.744], [4.541, 10.204, 23.287], [1.041, 1.171, 21.891], [1.041, 4.952, 23.277], [8.142, 9.476, 19.702], [4.544, 8.95, 21.703], [1.028, 1.369, 19.413], [8.04, 4.95, 23.275], [4.4, 10.731, 18.028], [2.791, 0.854, 23.708], [1.03, 1.37, 17.482], [4.748, 2.925, 17.617], [2.865, 7.763, 19.977], [2.793, 7.54, 22.184], [9.788, 3.658, 23.65], [6.174, 10.312, 19.767], [1.15, 9.001, 14.911], [3.157, 6.708, 18.157], [0.854, 8.678, 19.513], [9.794, 8.91, 23.66], [7.497, 6.623, 18.61], [7.169, 6.061, 16.569], [10.141, 10.32, 19.674], [8.042, 6.426, 21.892], [9.79, 2.289, 22.179], [6.688, 8.799, 16.121], [9.793, 7.541, 22.185], [2.793, 6.099, 23.705], [6.244, 2.532, 19.996], [4.458, 5.727, 16.646], [9.671, 7.826, 20.141], [10.504, 6.869, 15.696], [2.792, 3.659, 23.643], [1.037, 3.698, 21.693], [9.792, 0.854, 23.712], [2.791, 2.287, 22.173], [8.041, 3.698, 21.69], [5.986, 5.093, 18.986], [9.791, 6.099, 23.705], [1.043, 6.423, 21.891], [3.081, 5.003, 19.044], [1.042, 8.949, 21.703], [6.204, 1.281, 18.249], [1.041, 10.205, 23.286], [6.292, 7.541, 22.183], [6.29, 3.656, 23.644], [4.316, 3.672, 19.6], [9.813, 2.468, 19.978], [5.928, 0.733, 16.172], [4.543, 6.423, 21.886], [2.791, 8.911, 23.657], [5.378, 5.574, 13.315], [4.687, 8.025, 14.599], [6.258, 0.751, 10.394], [4.315, 2.042, 15.519], [8.038, 0.482, 18.196], [6.985, 7.491, 14.527], [4.754, 1.454, 13.091], [2.181, 6.731, 13.604], [7.143, 4.302, 13.787], [8.597, 9.819, 16.479], [6.063, 4.459, 17.034], [6.905, 4.175, 11.866], [8.784, 5.279, 19.15], [6.071, 10.653, 12.242], [2.836, 9.043, 13.556], [2.304, 10.227, 19.59], [3.318, 10.419, 15.418], [7.856, 0.602, 13.03], [0.403, 9.348, 17.122], [6.635, 7.73, 20.023], [6.582, 8.694, 12.449], [3.695, 6.234, 14.852]]}, "notes_on_the_results": {"known_limit": "Where our DFT code holds a lanthanide's 4f shell in the core, it uses pslibrary's PAW files with an added f projector. That projector was set by agreement with VASP, so a repeat in VASP isn't wholly independent. "}, "run_times": ["melt and quench of 2 cells with the learned potential PET-MAD, 64 runs (166 atoms): 2,540 to 7,335 s each on 4 vCPUs (AMD EPYC, Intel Xeon).", "r²SCAN relaxation in our DFT code, 127 runs (166 atoms): 110 to 2,167 s each on 16 vCPUs (AMD EPYC, Intel Xeon).", "HSE06 single point in our DFT code, 3 runs (166 atoms): 571 to 743 s each on 16 vCPUs (AMD EPYC)."]}